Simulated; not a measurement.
{"material": "Ti₃Rh₅ on SiGe(110)", "family": "metallic compounds on silicon and germanium", "design": {"semiconductor": "SiGe", "face": "(110)", "contact": "Ti3Rh5"}, "name": "Ti₃Rh₅ on SiGe(110)", "semiconductor": "SiGe", "semiconductor_face": "(110)", "contact": "Ti3Rh5", "contact_structure": "relaxed from COD 1523696", "contact_space_group": "Pbam", "spin": "none, so any magnetic order is left out", "terminating_element": null, "segregated_element": null, "method": "Periodic cells of alternating semiconductor and contact, each with two interfaces and its own orientation of the contact, which takes the strain. The learned potential PET-MAD chose each cell's endings and arrangement. Our DFT code then relaxed all but the semiconductor's middle in r²SCAN (PAW, 480 eV). A barrier joins r²SCAN's Fermi level to the bulk's HSE06 band edges through the electrostatic potential in that middle, with spin–orbit coupling in the valence edge. It and the interface energy are means of the cell's two interfaces. The interface energy is against the bulk semiconductor and the strained contact, whose strain energy is the learned potential's, at the chemical potentials given, which are in the middle of any range that is left free, and against the pure element for any added atoms. That with no reservoir has each cell at the potentials that favour it least, of those that the two crystals allow. A relaxation has settled once its forces are under 0.12 eV/Å and the next step promises under 0.03 eV, or once they are under 0.35 eV/Å and two steps have gained under 0.03 eV.", "check_against_measurements": {"summary": "This method failed its comparison with measurements on such contacts. Against published barriers of 12 compound contacts on Si and Ge, half of them sputtered nitrides and most with one reading, it was 0.30 eV off (root mean square). The difference between two contacts was 0.36 eV off, which is worse than the 0.26 eV of predicting none, and had the right sign in only 7 of 18 pairs that differ by 0.2 eV or more. Three of the nitrides, including the worst miss, had an amorphous layer at the interface, which the calculation lacks, but it fails without them too. SiGe and interface energies are unchecked. So these values are this method's, and aren't known to be a real contact's.", "properties": {}}, "notes": ["every interface is clean and at 0 K; the search lets the outer 3 to 4 Å of each crystal mix, which for a reactive metal can take up most or all of the contact, as that may be only 11 Å thick", "the search is short and can miss the lowest arrangement, and the barriers have no image lowering or band bending", "the k-mesh is shifted to leave out the zone's centre, so states at a band's very edge aren't sampled; a negative barrier means that the Fermi level lies in the band, and its size is rough", "VASP supplied the band edges' small steps from the k-mesh to the true extrema, and the spin–orbit shift", "SiGe is an ordered crystal, which stands for the alloy with equal parts"], "caution": "Some of these results are doubtful; see the notes after them.", "electron_barrier_eV": 0.7, "hole_barrier_eV": 0.34, "hse06_band_gap_eV": 1.03, "interface_energy_J_per_m2": -0.05, "interface_energy_with_no_reservoir_J_per_m2": 0.45, "values_are": "means over the cells", "cells_without_a_result": 0, "barrier_standard_error_eV": 0.08, "barrier_standard_error_is": "from the 0.14 eV by which such a contact's cells usually scatter", "chemical_potentials_against_the_elements_eV": {"Si": 0.01, "Ge": 0.01, "Ti": -1.13, "Rh": -0.67}, "cells": [{"contact_face": "(010)", "contact_strains_percent": [3.3, -4.5], "area_angstrom2": 43.5, "formula": "Ge24Rh35Si26Ti18", "electron_barrier_eV": 0.72, "hole_barrier_eV": 0.32, "interface_energy_J_per_m2": -0.15, "rough_electron_barriers_at_the_semiconductors_upper_and_lower_faces_from_the_field_in_its_middle_eV": [0.65, 0.78], "k_mesh": [4, 4, 1], "largest_force_eV_per_angstrom": 0.063, "relaxation_settled": true, "thickest_mixed_layer_angstrom": 1.8, "contact_atoms": 53, "contact_atoms_over_3.6_angstrom_from_the_semiconductors": 32, "structure_from_the_learned_potential": {"lattice_angstrom": [[3.921, 5.545, 0.0], [-3.921, 5.545, 0.0], [-1.712, -0.266, 41.277]], "species": ["Ti", "Ti", "Rh", "Rh", "Ti", "Ti", "Rh", "Rh", "Si", "Rh", "Si", "Rh", "Ge", "Rh", "Ge", "Si", "Si", "Ge", "Ge", "Ge", "Ge", "Si", "Si", "Si", "Si", "Ge", "Ge", "Si", "Si", "Ge", "Ge", "Si", "Si", "Ge", "Ge", "Si", "Si", "Ge", "Ge", "Si", "Si", "Ge", "Ge", "Si", "Si", "Ge", "Ge", "Si", "Si", "Ge", "Ge", "Ge", "Ge", "Si", "Si", "Si", "Si", "Ge", "Ge", "Rh", "Rh", "Si", "Si", "Rh", "Rh", "Ti", "Ti", "Rh", "Rh", "Rh", "Rh", "Ti", "Ti", "Rh", "Rh", "Ti", "Ti", "Rh", "Rh", "Rh", "Rh", "Ti", "Ti", "Rh", "Rh", "Rh", "Rh", "Ti", "Ti", "Rh", "Rh", "Ti", "Ti", "Rh", "Rh", "Rh", "Rh", "Ti", "Ti", "Rh", "Rh", "Rh", "Rh"], "cartesian_positions_angstrom": [[-0.268, 8.517, -15.589], [-0.216, 3.002, -15.541], [-0.253, 0.332, -15.225], [-0.239, 5.831, -15.163], [-2.238, 4.864, -14.033], [1.8, 4.818, -13.976], [1.559, 7.534, -13.821], [-1.979, 7.624, -13.633], [-0.19, 1.22, -13.023], [-0.252, 3.681, -12.978], [-0.184, 6.336, -12.832], [-0.215, 9.992, -12.279], [1.706, 8.534, -11.545], [-1.717, 5.465, -11.349], [1.614, 3.606, -11.314], [3.89, 5.492, -10.102], [0.184, 5.238, -10.017], [-2.111, 7.233, -9.81], [1.931, 6.897, -9.739], [0.013, 9.751, -7.967], [0.002, 4.147, -7.86], [-1.973, 2.774, -7.835], [1.99, 2.795, -7.748], [-3.925, 5.532, -5.935], [0.006, 5.529, -5.896], [-1.95, 6.903, -5.85], [1.956, 6.932, -5.878], [-1.96, 8.317, -3.921], [-1.96, 2.772, -3.921], [0.0, 9.703, -3.921], [0.0, 4.158, -3.921], [0.0, 0.0, -1.96], [0.0, 5.545, -1.96], [-1.96, 6.931, -1.96], [1.96, 6.931, -1.96], [-1.96, 8.317, 0.0], [-1.96, 2.772, 0.0], [0.0, 9.703, 0.0], [0.0, 4.158, 0.0], [-3.921, 5.545, 1.96], [0.0, 5.545, 1.96], [-1.96, 6.931, 1.96], [1.96, 6.931, 1.96], [1.96, 2.772, 3.921], [-1.96, 2.772, 3.921], [0.0, 9.703, 3.921], [0.0, 4.158, 3.921], [-3.954, 5.551, 5.874], [0.024, 5.553, 5.875], [-1.964, 6.878, 5.86], [1.958, 6.977, 5.929], [-0.064, 9.693, 7.801], [0.056, 4.156, 7.806], [-1.961, 2.886, 7.891], [-1.967, 8.227, 7.822], [3.16, 5.132, 9.861], [0.724, 5.134, 9.885], [-1.956, 7.144, 10.012], [1.971, 7.506, 10.1], [-0.022, 6.845, 11.334], [0.035, 1.253, 11.343], [0.056, 3.749, 11.668], [-0.044, 9.353, 11.677], [-1.958, 2.92, 12.483], [-1.952, 8.372, 12.648], [-1.942, 5.641, 12.895], [1.955, 5.647, 12.928], [0.047, 6.984, 14.024], [-0.036, 1.44, 14.026], [0.002, 4.23, 14.074], [0.008, 9.775, 14.079], [-1.952, 2.792, 15.185], [-1.955, 8.337, 15.199], [-1.955, 5.698, 15.507], [1.966, 5.672, 15.54], [-0.004, 4.69, 16.705], [0.016, 10.232, 16.707], [0.004, 1.899, 16.726], [0.009, 7.443, 16.724], [1.966, 3.683, 17.825], [-1.953, 3.672, 17.827], [1.967, 6.604, 18.219], [-1.955, 6.615, 18.218], [0.004, 5.261, 19.214], [0.012, 10.804, 19.215], [0.009, 2.487, 19.47], [0.005, 8.033, 19.468], [1.964, 3.839, 20.456], [-1.953, 3.836, 20.463], [1.97, 6.453, 20.855], [-1.956, 6.45, 20.857], [0.008, 1.915, 21.994], [0.004, 7.458, 21.98], [0.005, 4.679, 21.967], [0.009, 10.218, 21.968], [-1.954, 8.476, 23.115], [-1.954, 2.925, 23.13], [1.971, 5.555, 23.44], [-1.958, 5.538, 23.469], [-0.01, 6.916, 24.525], [0.021, 1.375, 24.554], [0.013, 4.128, 24.743], [-0.004, 9.65, 24.754]]}, "structure_relaxed_in_r2scan": {"lattice_angstrom": [[3.921, 5.545, 0.0], [-3.921, 5.545, 0.0], [-1.637, -0.147, 41.309]], "species": ["Ti", "Ti", "Rh", "Rh", "Ti", "Ti", "Rh", "Rh", "Si", "Rh", "Si", "Rh", "Ge", "Rh", "Ge", "Si", "Si", "Ge", "Ge", "Ge", "Ge", "Si", "Si", "Si", "Si", "Ge", "Ge", "Si", "Si", "Ge", "Ge", "Si", "Si", "Ge", "Ge", "Si", "Si", "Ge", "Ge", "Si", "Si", "Ge", "Ge", "Si", "Si", "Ge", "Ge", "Si", "Si", "Ge", "Ge", "Ge", "Ge", "Si", "Si", "Si", "Si", "Ge", "Ge", "Rh", "Rh", "Si", "Si", "Rh", "Rh", "Ti", "Ti", "Rh", "Rh", "Rh", "Rh", "Ti", "Ti", "Rh", "Rh", "Ti", "Ti", "Rh", "Rh", "Rh", "Rh", "Ti", "Ti", "Rh", "Rh", "Rh", "Rh", "Ti", "Ti", "Rh", "Rh", "Ti", "Ti", "Rh", "Rh", "Rh", "Rh", "Ti", "Ti", "Rh", "Rh", "Rh", "Rh"], "cartesian_positions_angstrom": [[-0.358, 8.518, -15.568], [-0.24, 2.987, -15.541], [-0.367, 0.302, -15.312], [-0.25, 5.833, -15.146], [-2.284, 4.94, -14.071], [1.811, 4.805, -13.912], [1.54, 7.523, -13.843], [-1.882, 7.703, -13.498], [-0.156, 1.278, -13.116], [-0.265, 3.71, -13.003], [-0.153, 6.289, -12.787], [-0.185, 10.053, -12.261], [1.712, 8.543, -11.582], [-1.718, 5.47, -11.313], [1.623, 3.627, -11.313], [3.882, 5.455, -10.08], [0.194, 5.26, -9.979], [-2.137, 7.247, -9.8], [1.942, 6.934, -9.742], [0.012, 9.748, -7.942], [0.004, 4.148, -7.832], [-1.966, 2.778, -7.804], [1.988, 2.79, -7.719], [-3.922, 5.533, -5.918], [0.014, 5.537, -5.878], [-1.95, 6.898, -5.834], [1.962, 6.935, -5.864], [-1.96, 8.317, -3.921], [-1.96, 2.772, -3.921], [0.0, 9.703, -3.921], [0.0, 4.158, -3.921], [0.0, 0.0, -1.96], [0.0, 5.545, -1.96], [-1.96, 6.931, -1.96], [1.96, 6.931, -1.96], [-1.96, 8.317, 0.0], [-1.96, 2.772, 0.0], [0.0, 9.703, 0.0], [0.0, 4.158, 0.0], [-3.921, 5.545, 1.96], [0.0, 5.545, 1.96], [-1.96, 6.931, 1.96], [1.96, 6.931, 1.96], [1.96, 2.772, 3.921], [-1.96, 2.772, 3.921], [0.0, 9.703, 3.921], [0.0, 4.158, 3.921], [-3.94, 5.553, 5.853], [0.019, 5.554, 5.855], [-1.961, 6.885, 5.844], [1.96, 6.964, 5.91], [-0.044, 9.708, 7.784], [0.045, 4.168, 7.788], [-1.959, 2.857, 7.872], [-1.962, 8.257, 7.778], [3.191, 5.151, 9.85], [0.724, 5.153, 9.86], [-1.958, 7.171, 9.984], [1.967, 7.481, 10.098], [-0.038, 6.866, 11.312], [0.048, 1.304, 11.317], [0.076, 3.76, 11.656], [-0.065, 9.326, 11.657], [-1.957, 2.939, 12.498], [-1.954, 8.361, 12.672], [-1.951, 5.672, 12.866], [1.959, 5.689, 12.932], [0.043, 7.007, 14.028], [-0.034, 1.466, 14.03], [0.005, 4.247, 14.056], [0.005, 9.792, 14.058], [-1.953, 2.813, 15.177], [-1.957, 8.354, 15.212], [-1.956, 5.682, 15.509], [1.967, 5.666, 15.538], [-0.002, 4.674, 16.718], [0.013, 10.209, 16.717], [0.003, 1.889, 16.728], [0.008, 7.436, 16.724], [1.963, 3.626, 17.855], [-1.955, 3.622, 17.855], [1.968, 6.562, 18.228], [-1.96, 6.562, 18.22], [0.004, 5.182, 19.218], [0.002, 10.721, 19.227], [0.008, 2.405, 19.485], [0.004, 7.94, 19.472], [1.974, 3.78, 20.474], [-1.964, 3.773, 20.48], [1.972, 6.41, 20.858], [-1.964, 6.397, 20.855], [0.015, 1.904, 22.04], [-0.009, 7.423, 22.003], [-0.001, 4.655, 21.957], [0.007, 10.225, 21.988], [-1.954, 8.519, 23.142], [-1.971, 2.948, 23.147], [1.958, 5.601, 23.465], [-1.957, 5.577, 23.511], [-0.036, 7.035, 24.579], [0.034, 1.473, 24.635], [-0.008, 4.253, 24.717], [0.01, 9.773, 24.766]]}}, {"contact_face": "(010)", "contact_strains_percent": [3.3, -4.5], "area_angstrom2": 65.2, "formula": "Ge41Rh52Si42Ti28", "electron_barrier_eV": 0.55, "hole_barrier_eV": 0.49, "interface_energy_J_per_m2": -0.12, "rough_electron_barriers_at_the_semiconductors_upper_and_lower_faces_from_the_field_in_its_middle_eV": [0.71, 0.38], "k_mesh": [4, 4, 1], "largest_force_eV_per_angstrom": 0.064, "relaxation_settled": true, "thickest_mixed_layer_angstrom": 3.5, "contact_atoms": 80, "contact_atoms_over_3.6_angstrom_from_the_semiconductors": 44, "structure_from_the_learned_potential": {"lattice_angstrom": [[3.921, 5.545, 0.0], [-7.841, 5.545, 0.0], [1.093, -3.696, 43.569]], "species": ["Ti", "Ti", "Rh", "Ti", "Rh", "Rh", "Rh", "Rh", "Rh", "Ti", "Ti", "Ti", "Si", "Ge", "Si", "Rh", "Rh", "Si", "Rh", "Rh", "Rh", "Rh", "Si", "Ti", "Si", "Ge", "Si", "Ge", "Ge", "Ge", "Rh", "Si", "Ge", "Ge", "Ge", "Si", "Si", "Si", "Si", "Ge", "Si", "Ge", "Ge", "Si", "Si", "Si", "Ge", "Ge", "Ge", "Si", "Si", "Si", "Ge", "Ge", "Ge", "Si", "Si", "Si", "Ge", "Ge", "Ge", "Si", "Si", "Si", "Ge", "Ge", "Ge", "Si", "Si", "Si", "Ge", "Ge", "Ge", "Si", "Si", "Si", "Ge", "Ge", "Ge", "Si", "Si", "Si", "Ge", "Ge", "Ge", "Ge", "Si", "Si", "Ge", "Si", "Ge", "Ge", "Si", "Si", "Ge", "Ge", "Si", "Rh", "Rh", "Si", "Ge", "Rh", "Ge", "Rh", "Rh", "Si", "Ge", "Rh", "Si", "Ti", "Ti", "Ti", "Rh", "Rh", "Rh", "Rh", "Rh", "Rh", "Ti", "Ti", "Ti", "Rh", "Rh", "Rh", "Ti", "Ti", "Ti", "Rh", "Rh", "Rh", "Rh", "Rh", "Rh", "Ti", "Ti", "Ti", "Rh", "Rh", "Rh", "Ti", "Ti", "Ti", "Rh", "Rh", "Rh", "Rh", "Rh", "Rh", "Ti", "Ti", "Ti", "Rh", "Rh", "Rh", "Rh", "Rh", "Rh", "Ti", "Ti", "Ti", "Rh", "Rh", "Rh"], "cartesian_positions_angstrom": [[-4.194, 10.377, -17.575], [-2.753, 6.987, -17.399], [-5.483, 5.948, -17.424], [-1.605, 3.112, -17.368], [1.002, 3.944, -17.424], [-0.135, 7.832, -17.306], [-0.044, 1.426, -16.401], [-2.526, 9.113, -16.219], [-1.158, 5.371, -16.226], [-4.051, 4.86, -15.917], [1.45, 5.898, -15.882], [-5.163, 8.017, -15.8], [0.182, 3.526, -15.126], [-0.573, 8.038, -14.915], [-4.023, 10.425, -14.824], [-1.936, 2.507, -14.472], [-2.848, 6.871, -14.458], [-1.905, 4.794, -14.033], [0.776, 1.413, -13.873], [-0.076, 6.129, -13.549], [-2.005, 9.668, -13.514], [1.842, 4.113, -13.535], [-4.858, 6.191, -13.518], [2.603, 6.288, -12.656], [-1.584, 7.569, -12.34], [-2.051, 3.163, -11.977], [-6.064, 7.868, -11.987], [-3.918, 9.488, -11.965], [0.069, 4.443, -11.739], [-4.223, 4.258, -11.656], [-3.796, 7.038, -11.565], [-3.938, 11.018, -9.985], [1.995, 7.003, -9.906], [-1.902, 6.916, -9.814], [-5.94, 6.918, -9.767], [0.074, 5.608, -9.703], [-3.974, 5.532, -9.672], [-1.906, 2.784, -7.885], [-1.977, 8.33, -7.892], [-3.949, 9.712, -7.925], [-5.899, 8.326, -7.845], [0.024, 4.193, -7.795], [-3.905, 4.114, -7.77], [-3.909, 5.554, -5.864], [-7.843, 5.529, -5.922], [-0.004, 5.573, -5.855], [-1.964, 6.956, -5.901], [-5.88, 6.924, -5.889], [1.974, 6.937, -5.904], [-1.96, 8.317, -3.921], [-5.881, 8.317, -3.921], [-1.96, 2.772, -3.921], [-3.921, 4.158, -3.921], [-3.921, 9.703, -3.921], [0.0, 4.158, -3.921], [-3.921, 5.545, -1.96], [0.0, 0.0, -1.96], [0.0, 5.545, -1.96], [-1.96, 6.931, -1.96], [-5.881, 6.931, -1.96], [1.96, 6.931, -1.96], [-1.96, 8.317, 0.0], [-5.881, 8.317, 0.0], [-1.96, 2.772, 0.0], [-3.921, 4.158, 0.0], [-3.921, 9.703, 0.0], [0.0, 4.158, 0.0], [-3.921, 5.545, 1.96], [-7.841, 5.545, 1.96], [0.0, 5.545, 1.96], [-1.96, 6.931, 1.96], [-5.881, 6.931, 1.96], [1.96, 6.931, 1.96], [-1.96, 8.317, 3.921], [1.96, 2.772, 3.921], [-1.96, 2.772, 3.921], [-3.921, 4.158, 3.921], [-3.921, 9.703, 3.921], [0.0, 4.158, 3.921], [-3.929, 5.532, 5.866], [-7.86, 5.523, 5.954], [0.018, 5.561, 5.885], [-1.971, 6.902, 5.822], [-5.899, 6.907, 5.87], [1.98, 6.962, 5.948], [-3.946, 4.098, 7.775], [-2.007, 8.302, 7.728], [-5.897, 8.313, 7.788], [0.058, 4.24, 7.88], [-1.915, 2.844, 7.938], [-3.953, 9.691, 7.952], [-2.042, 6.904, 9.638], [-3.998, 5.49, 9.684], [-0.012, 5.62, 9.865], [-5.812, 7.186, 9.881], [-1.907, 1.858, 10.148], [-4.015, 10.202, 10.397], [-5.672, 5.046, 11.322], [0.088, 1.268, 11.41], [-2.604, 8.409, 11.417], [0.19, 3.776, 11.51], [-5.231, 8.629, 11.772], [-3.069, 4.831, 11.865], [1.301, 5.884, 11.902], [-1.786, 2.929, 12.67], [3.236, 5.084, 13.105], [-4.927, 6.44, 13.182], [-2.396, 6.921, 13.234], [0.01, 7.572, 13.216], [-0.653, 5.087, 13.905], [-2.158, 9.448, 13.989], [0.486, 2.015, 14.085], [-3.54, 4.485, 14.337], [-4.652, 8.476, 14.524], [1.767, 6.384, 14.536], [-0.674, 7.623, 15.47], [-5.735, 5.93, 15.554], [0.774, 4.0, 15.607], [-1.951, 3.049, 15.595], [-3.132, 6.737, 15.648], [3.458, 5.043, 15.764], [-2.806, 8.975, 16.716], [-0.198, 1.676, 16.734], [-1.506, 5.228, 16.709], [-4.292, 4.235, 17.087], [-5.548, 8.046, 17.125], [0.898, 6.19, 17.121], [-3.654, 6.588, 18.096], [2.874, 4.79, 18.163], [-2.327, 2.911, 18.142], [-6.254, 5.697, 18.341], [0.29, 3.842, 18.38], [-1.028, 7.536, 18.323], [-2.973, 8.951, 19.356], [-0.342, 1.54, 19.399], [-1.651, 5.229, 19.359], [-4.126, 4.365, 19.728], [-5.409, 8.068, 19.754], [1.106, 6.217, 19.762], [-5.734, 5.883, 20.873], [0.812, 4.025, 20.894], [-0.507, 7.726, 20.858], [3.412, 4.957, 20.922], [-1.814, 3.104, 20.889], [-3.107, 6.797, 20.847], [-2.116, 9.232, 21.99], [0.503, 1.853, 22.033], [-0.79, 5.538, 21.992], [-3.281, 4.672, 22.344], [-4.561, 8.354, 22.39], [1.957, 6.524, 22.4], [-5.2, 6.071, 23.381], [1.347, 4.241, 23.436], [0.036, 7.886, 23.379], [-3.872, 10.71, 23.705], [-1.283, 3.337, 23.637], [-2.564, 6.948, 23.59], [-2.023, 9.235, 24.595], [0.647, 1.961, 24.66], [-0.548, 5.612, 24.638], [-3.473, 4.531, 24.995], [-4.738, 8.304, 25.029], [1.885, 6.579, 25.121]]}, "structure_relaxed_in_r2scan": {"lattice_angstrom": [[3.921, 5.545, 0.0], [-7.841, 5.545, 0.0], [1.097, -3.64, 43.618]], "species": ["Ti", "Ti", "Rh", "Ti", "Rh", "Rh", "Rh", "Rh", "Rh", "Ti", "Ti", "Ti", "Si", "Ge", "Si", "Rh", "Rh", "Si", "Rh", "Rh", "Rh", "Rh", "Si", "Ti", "Si", "Ge", "Si", "Ge", "Ge", "Ge", "Rh", "Si", "Ge", "Ge", "Ge", "Si", "Si", "Si", "Si", "Ge", "Si", "Ge", "Ge", "Si", "Si", "Si", "Ge", "Ge", "Ge", "Si", "Si", "Si", "Ge", "Ge", "Ge", "Si", "Si", "Si", "Ge", "Ge", "Ge", "Si", "Si", "Si", "Ge", "Ge", "Ge", "Si", "Si", "Si", "Ge", "Ge", "Ge", "Si", "Si", "Si", "Ge", "Ge", "Ge", "Si", "Si", "Si", "Ge", "Ge", "Ge", "Ge", "Si", "Si", "Ge", "Si", "Ge", "Ge", "Si", "Si", "Ge", "Ge", "Si", "Rh", "Rh", "Si", "Ge", "Rh", "Ge", "Rh", "Rh", "Si", "Ge", "Rh", "Si", "Ti", "Ti", "Ti", "Rh", "Rh", "Rh", "Rh", "Rh", "Rh", "Ti", "Ti", "Ti", "Rh", "Rh", "Rh", "Ti", "Ti", "Ti", "Rh", "Rh", "Rh", "Rh", "Rh", "Rh", "Ti", "Ti", "Ti", "Rh", "Rh", "Rh", "Ti", "Ti", "Ti", "Rh", "Rh", "Rh", "Rh", "Rh", "Rh", "Ti", "Ti", "Ti", "Rh", "Rh", "Rh", "Rh", "Rh", "Rh", "Ti", "Ti", "Ti", "Rh", "Rh", "Rh"], "cartesian_positions_angstrom": [[-4.199, 10.268, -17.576], [-2.776, 7.059, -17.422], [-5.545, 5.909, -17.408], [-1.65, 3.106, -17.35], [0.963, 3.9, -17.392], [-0.138, 7.837, -17.334], [-0.081, 1.387, -16.384], [-2.474, 9.105, -16.187], [-1.19, 5.4, -16.311], [-4.028, 4.808, -15.988], [1.42, 5.892, -15.903], [-5.179, 7.913, -15.809], [0.168, 3.479, -15.1], [-0.48, 7.998, -14.918], [-4.047, 10.349, -14.803], [-1.866, 2.342, -14.318], [-2.863, 6.782, -14.483], [-1.941, 4.657, -14.187], [0.793, 1.325, -13.863], [-0.164, 6.014, -13.609], [-2.015, 9.563, -13.502], [1.832, 4.08, -13.477], [-4.836, 6.065, -13.505], [2.663, 6.21, -12.543], [-1.538, 7.478, -12.329], [-2.032, 3.125, -11.911], [-6.013, 7.812, -12.004], [-3.892, 9.397, -11.919], [0.036, 4.461, -11.731], [-4.228, 4.179, -11.622], [-3.761, 6.947, -11.582], [-3.952, 10.983, -9.965], [1.981, 7.009, -9.864], [-1.921, 6.89, -9.797], [-5.956, 6.91, -9.762], [0.07, 5.59, -9.684], [-3.998, 5.49, -9.664], [-1.909, 2.795, -7.858], [-1.985, 8.309, -7.875], [-3.948, 9.696, -7.902], [-5.9, 8.314, -7.828], [0.028, 4.19, -7.774], [-3.924, 4.106, -7.759], [-3.916, 5.541, -5.856], [-7.845, 5.526, -5.909], [-0.002, 5.574, -5.848], [-1.974, 6.946, -5.891], [-5.882, 6.917, -5.88], [1.976, 6.936, -5.895], [-1.96, 8.317, -3.921], [-5.881, 8.317, -3.921], [-1.96, 2.772, -3.921], [-3.921, 4.158, -3.921], [-3.921, 9.703, -3.921], [0.0, 4.158, -3.921], [-3.921, 5.545, -1.96], [0.0, 0.0, -1.96], [0.0, 5.545, -1.96], [-1.96, 6.931, -1.96], [-5.881, 6.931, -1.96], [1.96, 6.931, -1.96], [-1.96, 8.317, 0.0], [-5.881, 8.317, 0.0], [-1.96, 2.772, 0.0], [-3.921, 4.158, 0.0], [-3.921, 9.703, 0.0], [0.0, 4.158, 0.0], [-3.921, 5.545, 1.96], [-7.841, 5.545, 1.96], [0.0, 5.545, 1.96], [-1.96, 6.931, 1.96], [-5.881, 6.931, 1.96], [1.96, 6.931, 1.96], [-1.96, 8.317, 3.921], [1.96, 2.772, 3.921], [-1.96, 2.772, 3.921], [-3.921, 4.158, 3.921], [-3.921, 9.703, 3.921], [0.0, 4.158, 3.921], [-3.913, 5.538, 5.863], [-7.844, 5.52, 5.928], [0.014, 5.559, 5.87], [-1.958, 6.913, 5.822], [-5.887, 6.9, 5.862], [1.984, 6.933, 5.904], [-3.915, 4.114, 7.782], [-1.965, 8.306, 7.726], [-5.869, 8.309, 7.783], [0.062, 4.205, 7.843], [-1.921, 2.814, 7.86], [-3.926, 9.699, 7.926], [-1.995, 6.916, 9.647], [-3.955, 5.51, 9.687], [-0.01, 5.55, 9.842], [-5.883, 7.303, 9.946], [-1.921, 1.685, 9.989], [-3.891, 10.273, 10.327], [-5.612, 5.215, 11.291], [-0.031, 1.3, 11.4], [-2.478, 8.53, 11.364], [0.283, 3.805, 11.581], [-4.896, 8.594, 11.79], [-2.973, 4.873, 11.881], [1.152, 6.077, 11.947], [-1.723, 3.028, 12.857], [3.093, 5.115, 13.044], [-4.935, 6.424, 13.265], [-2.411, 7.011, 13.219], [-0.02, 7.746, 13.27], [-0.657, 5.185, 13.903], [-2.217, 9.507, 13.957], [0.485, 2.067, 14.101], [-3.563, 4.558, 14.359], [-4.692, 8.49, 14.572], [1.744, 6.434, 14.565], [-0.666, 7.709, 15.514], [-5.744, 5.959, 15.603], [0.775, 4.038, 15.61], [-1.956, 3.102, 15.607], [-3.135, 6.807, 15.661], [3.439, 5.083, 15.772], [-2.779, 9.048, 16.746], [-0.193, 1.724, 16.747], [-1.498, 5.297, 16.705], [-4.271, 4.304, 17.127], [-5.544, 8.1, 17.179], [0.916, 6.249, 17.154], [-3.645, 6.654, 18.12], [2.894, 4.845, 18.165], [-2.298, 2.977, 18.154], [-6.246, 5.762, 18.38], [0.298, 3.917, 18.384], [-1.001, 7.595, 18.342], [-2.958, 8.991, 19.379], [-0.333, 1.604, 19.416], [-1.655, 5.294, 19.372], [-4.124, 4.414, 19.75], [-5.411, 8.123, 19.789], [1.109, 6.277, 19.777], [-5.775, 5.914, 20.919], [0.772, 4.067, 20.907], [-0.542, 7.752, 20.9], [3.387, 4.996, 20.934], [-1.85, 3.142, 20.908], [-3.15, 6.826, 20.889], [-2.186, 9.246, 22.024], [0.424, 1.87, 22.07], [-0.861, 5.549, 22.033], [-3.343, 4.686, 22.372], [-4.646, 8.379, 22.442], [1.893, 6.539, 22.433], [-5.291, 6.086, 23.428], [1.27, 4.242, 23.482], [-0.032, 7.896, 23.409], [-3.97, 10.713, 23.74], [-1.375, 3.378, 23.676], [-2.643, 6.955, 23.654], [-2.137, 9.24, 24.626], [0.578, 1.978, 24.68], [-0.583, 5.643, 24.648], [-3.642, 4.52, 25.02], [-4.781, 8.288, 25.091], [1.835, 6.638, 25.14]]}}, {"contact_face": "(010)", "contact_strains_percent": [4.5, -5.7], "area_angstrom2": 87.0, "formula": "Ge52Rh60Si52Ti32", "electron_barrier_eV": 0.82, "hole_barrier_eV": 0.21, "interface_energy_J_per_m2": 0.11, "rough_electron_barriers_at_the_semiconductors_upper_and_lower_faces_from_the_field_in_its_middle_eV": [0.77, 0.88], "k_mesh": [4, 2, 1], "largest_force_eV_per_angstrom": 0.063, "relaxation_settled": true, "thickest_mixed_layer_angstrom": 1.4, "contact_atoms": 92, "contact_atoms_over_3.6_angstrom_from_the_semiconductors": 49, "structure_from_the_learned_potential": {"lattice_angstrom": [[3.921, 5.545, 0.0], [-11.762, 5.545, 0.0], [-0.183, 3.317, 39.857]], "species": ["Rh", "Ti", "Rh", "Ti", "Rh", "Ti", "Ti", "Rh", "Rh", "Rh", "Rh", "Rh", "Ti", "Ti", "Ti", "Ti", "Si", "Si", "Ge", "Rh", "Ge", "Rh", "Rh", "Ge", "Rh", "Rh", "Si", "Rh", "Ge", "Si", "Si", "Ge", "Ge", "Si", "Si", "Si", "Ge", "Ge", "Si", "Ge", "Si", "Ge", "Ge", "Si", "Ge", "Si", "Si", "Si", "Si", "Si", "Ge", "Ge", "Ge", "Ge", "Si", "Si", "Si", "Si", "Ge", "Ge", "Ge", "Ge", "Si", "Si", "Si", "Si", "Ge", "Ge", "Ge", "Ge", "Si", "Si", "Si", "Si", "Ge", "Ge", "Ge", "Ge", "Si", "Si", "Si", "Si", "Ge", "Ge", "Ge", "Ge", "Si", "Si", "Si", "Si", "Ge", "Ge", "Ge", "Ge", "Si", "Si", "Si", "Si", "Ge", "Ge", "Ge", "Ge", "Si", "Ge", "Ge", "Si", "Si", "Ge", "Ge", "Si", "Ge", "Si", "Ge", "Si", "Ge", "Si", "Si", "Ge", "Ge", "Rh", "Ge", "Si", "Si", "Rh", "Ge", "Rh", "Rh", "Ge", "Rh", "Si", "Rh", "Si", "Rh", "Ti", "Ti", "Rh", "Ti", "Rh", "Rh", "Ti", "Rh", "Rh", "Rh", "Rh", "Ti", "Ti", "Ti", "Ti", "Rh", "Rh", "Rh", "Rh", "Rh", "Rh", "Rh", "Rh", "Ti", "Ti", "Ti", "Ti", "Rh", "Rh", "Rh", "Rh", "Ti", "Ti", "Ti", "Ti", "Rh", "Rh", "Rh", "Rh", "Rh", "Rh", "Rh", "Rh", "Ti", "Ti", "Ti", "Ti", "Rh", "Rh", "Rh", "Rh", "Rh", "Rh", "Rh", "Rh", "Ti", "Ti", "Ti", "Ti", "Rh", "Rh", "Rh", "Rh"], "cartesian_positions_angstrom": [[2.459, 4.506, -15.385], [-5.823, 6.632, -15.43], [-2.436, 3.137, -15.362], [-4.872, 2.389, -15.382], [-3.378, 7.334, -15.382], [0.057, 3.81, -15.245], [-10.782, 5.253, -15.247], [-8.27, 5.866, -15.311], [-4.45, 4.847, -14.199], [0.446, 6.24, -14.134], [-10.358, 7.454, -14.046], [-5.433, 8.923, -14.042], [-7.913, 8.262, -14.046], [-6.868, 4.026, -14.015], [-2.096, 5.261, -13.824], [-1.126, 1.584, -13.607], [-4.002, 7.141, -13.045], [-3.435, 2.905, -13.01], [2.161, 4.562, -12.911], [-6.33, 6.445, -12.909], [-8.81, 5.805, -12.796], [-1.703, 7.422, -12.43], [-7.2, 10.582, -12.335], [-0.227, 5.095, -11.992], [-1.427, 3.016, -11.753], [-8.672, 8.16, -11.747], [0.733, 1.941, -11.681], [-7.738, 3.898, -11.684], [-5.164, 4.318, -11.662], [-6.132, 8.52, -11.575], [-7.783, 11.023, -10.009], [-2.066, 6.926, -9.994], [-1.865, 1.448, -9.905], [-7.813, 5.433, -9.835], [-4.039, 5.498, -9.827], [0.02, 5.722, -9.729], [-5.936, 6.965, -9.681], [-9.718, 6.89, -9.638], [-2.014, 8.26, -7.934], [-7.812, 9.737, -7.913], [-1.932, 2.769, -7.9], [0.012, 4.18, -7.866], [-3.951, 4.094, -7.882], [1.988, 2.828, -7.809], [-7.839, 4.144, -7.808], [-5.887, 8.343, -7.76], [-7.843, 5.545, -5.871], [-3.922, 5.506, -5.912], [0.003, 0.01, -5.917], [0.009, 5.553, -5.893], [-5.875, 6.909, -5.853], [-1.968, 6.92, -5.916], [-9.795, 6.946, -5.873], [-1.95, 1.409, -5.902], [-5.881, 8.317, -3.921], [-5.881, 2.772, -3.921], [1.96, 2.772, -3.921], [-1.96, 2.772, -3.921], [-7.841, 4.158, -3.921], [-3.921, 4.158, -3.921], [-7.841, 9.703, -3.921], [0.0, 4.158, -3.921], [-7.841, 5.545, -1.96], [-3.921, 5.545, -1.96], [0.0, 0.0, -1.96], [0.0, 5.545, -1.96], [-5.881, 6.931, -1.96], [-1.96, 6.931, -1.96], [-9.802, 6.931, -1.96], [-1.96, 1.386, -1.96], [-5.881, 8.317, 0.0], [-5.881, 2.772, 0.0], [1.96, 2.772, 0.0], [-1.96, 2.772, 0.0], [-7.841, 4.158, 0.0], [-3.921, 4.158, 0.0], [-7.841, 9.703, 0.0], [0.0, 4.158, 0.0], [-7.841, 5.545, 1.96], [-3.921, 5.545, 1.96], [0.0, 0.0, 1.96], [0.0, 5.545, 1.96], [-5.881, 6.931, 1.96], [-1.96, 6.931, 1.96], [-9.802, 6.931, 1.96], [-1.96, 1.386, 1.96], [-5.881, 8.317, 3.921], [-5.881, 2.772, 3.921], [1.96, 2.772, 3.921], [-1.96, 2.772, 3.921], [-7.841, 4.158, 3.921], [-3.921, 4.158, 3.921], [-7.841, 9.703, 3.921], [0.0, 4.158, 3.921], [-7.844, 5.566, 5.865], [-3.934, 5.524, 5.908], [-0.004, -0.007, 5.877], [-0.001, 5.523, 5.938], [-5.872, 6.947, 5.935], [-1.968, 6.909, 5.852], [-9.814, 6.931, 5.869], [-1.964, 1.389, 5.884], [-5.916, 2.794, 7.762], [-7.839, 9.667, 7.812], [-7.859, 4.177, 7.812], [1.952, 2.762, 7.831], [-1.952, 2.787, 7.847], [-3.955, 4.123, 7.883], [0.022, 4.163, 7.951], [-5.869, 8.315, 7.953], [-2.061, 6.745, 9.468], [-7.826, 5.697, 9.648], [-1.921, 1.332, 9.722], [-7.798, 11.05, 9.759], [-9.833, 6.982, 9.825], [-3.994, 5.471, 9.868], [-0.046, 5.496, 10.054], [-5.856, 7.053, 10.062], [-7.757, 9.449, 11.546], [1.631, 2.972, 11.73], [-7.017, 4.978, 11.721], [-0.824, 2.563, 11.774], [-1.625, 6.954, 11.744], [-3.194, 1.948, 11.84], [-3.31, 4.45, 12.032], [-0.586, 4.867, 12.322], [-6.392, 7.606, 12.594], [1.822, 5.417, 12.842], [0.285, 0.632, 12.957], [-8.91, 6.934, 12.977], [-5.606, 3.394, 12.963], [-4.032, 8.226, 12.964], [-2.68, 6.336, 13.816], [-5.083, 5.737, 13.924], [-6.054, 9.918, 13.923], [-8.48, 9.172, 14.042], [0.755, 2.976, 14.102], [-7.594, 5.125, 14.072], [-1.621, 2.395, 14.149], [-0.15, 7.133, 14.175], [-3.813, 3.909, 15.154], [1.048, 5.204, 15.23], [-4.824, 7.988, 15.156], [-9.702, 6.647, 15.215], [-0.49, 0.459, 15.52], [-1.467, 4.588, 15.587], [-7.312, 7.375, 15.551], [-6.342, 3.174, 15.566], [-0.852, 6.93, 16.476], [-5.769, 5.551, 16.348], [-6.727, 9.727, 16.339], [0.132, 2.767, 16.495], [-3.306, 6.246, 16.849], [-8.211, 4.854, 16.889], [-9.164, 9.024, 16.896], [-2.329, 2.087, 16.904], [-3.885, 3.899, 17.74], [-4.848, 8.059, 17.78], [-9.755, 6.683, 17.811], [1.035, 5.278, 17.84], [-1.316, 4.583, 18.164], [-6.213, 3.191, 18.148], [-7.184, 7.357, 18.136], [-0.333, 0.422, 18.155], [-2.649, 6.426, 19.273], [-7.54, 5.052, 19.267], [-8.523, 9.21, 19.28], [-1.669, 2.281, 19.292], [-5.089, 5.736, 19.252], [-6.072, 9.9, 19.251], [0.78, 2.975, 19.318], [-0.196, 7.128, 19.309], [-2.994, 4.129, 20.416], [-3.971, 8.284, 20.39], [-8.876, 6.903, 20.405], [1.905, 5.517, 20.43], [-0.436, 4.818, 20.826], [-5.331, 3.426, 20.769], [-6.317, 7.588, 20.735], [-11.229, 6.194, 20.76], [-1.974, 6.632, 21.685], [-6.868, 5.234, 21.654], [-7.87, 9.386, 21.674], [-0.998, 2.472, 21.684], [-4.427, 5.92, 22.116], [-9.334, 4.567, 22.071], [1.439, 3.181, 22.205], [-3.454, 1.77, 22.198], [-2.856, 4.136, 23.002], [-3.832, 8.294, 22.954], [-8.729, 6.921, 22.973], [2.034, 5.516, 23.015], [-0.503, 4.868, 23.516], [-5.396, 3.404, 23.475], [-6.346, 7.617, 23.377], [0.506, 0.734, 23.405]]}, "structure_relaxed_in_r2scan": {"lattice_angstrom": [[3.921, 5.545, 0.0], [-11.762, 5.545, 0.0], [-0.262, 3.299, 39.815]], "species": ["Rh", "Ti", "Rh", "Ti", "Rh", "Ti", "Ti", "Rh", "Rh", "Rh", "Rh", "Rh", "Ti", "Ti", "Ti", "Ti", "Si", "Si", "Ge", "Rh", "Ge", "Rh", "Rh", "Ge", "Rh", "Rh", "Si", "Rh", "Ge", "Si", "Si", "Ge", "Ge", "Si", "Si", "Si", "Ge", "Ge", "Si", "Ge", "Si", "Ge", "Ge", "Si", "Ge", "Si", "Si", "Si", "Si", "Si", "Ge", "Ge", "Ge", "Ge", "Si", "Si", "Si", "Si", "Ge", "Ge", "Ge", "Ge", "Si", "Si", "Si", "Si", "Ge", "Ge", "Ge", "Ge", "Si", "Si", "Si", "Si", "Ge", "Ge", "Ge", "Ge", "Si", "Si", "Si", "Si", "Ge", "Ge", "Ge", "Ge", "Si", "Si", "Si", "Si", "Ge", "Ge", "Ge", "Ge", "Si", "Si", "Si", "Si", "Ge", "Ge", "Ge", "Ge", "Si", "Ge", "Ge", "Si", "Si", "Ge", "Ge", "Si", "Ge", "Si", "Ge", "Si", "Ge", "Si", "Si", "Ge", "Ge", "Rh", "Ge", "Si", "Si", "Rh", "Ge", "Rh", "Rh", "Ge", "Rh", "Si", "Rh", "Si", "Rh", "Ti", "Ti", "Rh", "Ti", "Rh", "Rh", "Ti", "Rh", "Rh", "Rh", "Rh", "Ti", "Ti", "Ti", "Ti", "Rh", "Rh", "Rh", "Rh", "Rh", "Rh", "Rh", "Rh", "Ti", "Ti", "Ti", "Ti", "Rh", "Rh", "Rh", "Rh", "Ti", "Ti", "Ti", "Ti", "Rh", "Rh", "Rh", "Rh", "Rh", "Rh", "Rh", "Rh", "Ti", "Ti", "Ti", "Ti", "Rh", "Rh", "Rh", "Rh", "Rh", "Rh", "Rh", "Rh", "Ti", "Ti", "Ti", "Ti", "Rh", "Rh", "Rh", "Rh"], "cartesian_positions_angstrom": [[2.548, 4.534, -15.366], [-5.798, 6.634, -15.393], [-2.396, 3.132, -15.357], [-4.837, 2.378, -15.344], [-3.322, 7.32, -15.352], [0.131, 3.811, -15.206], [-10.736, 5.259, -15.223], [-8.212, 5.88, -15.296], [-4.458, 4.811, -14.194], [0.491, 6.204, -14.091], [-10.341, 7.455, -14.02], [-5.425, 8.906, -14.055], [-7.893, 8.281, -14.006], [-6.878, 4.026, -13.993], [-2.092, 5.201, -13.807], [-1.113, 1.624, -13.606], [-3.97, 7.086, -13.036], [-3.467, 2.883, -12.966], [2.141, 4.605, -12.92], [-6.273, 6.426, -12.865], [-8.784, 5.835, -12.814], [-1.736, 7.427, -12.336], [-7.171, 10.602, -12.307], [-0.333, 5.182, -11.934], [-1.434, 3.024, -11.759], [-8.724, 8.252, -11.747], [0.722, 1.993, -11.65], [-7.848, 3.93, -11.657], [-5.222, 4.315, -11.65], [-6.151, 8.499, -11.574], [-7.808, 11.005, -9.99], [-2.088, 6.895, -9.926], [-1.858, 1.454, -9.904], [-7.829, 5.445, -9.816], [-4.062, 5.485, -9.804], [0.022, 5.734, -9.662], [-5.948, 6.96, -9.663], [-9.728, 6.916, -9.646], [-2.021, 8.269, -7.902], [-7.817, 9.734, -7.896], [-1.934, 2.771, -7.885], [0.016, 4.169, -7.843], [-3.955, 4.088, -7.865], [1.985, 2.818, -7.774], [-7.849, 4.144, -7.796], [-5.892, 8.342, -7.734], [-7.851, 5.552, -5.863], [-3.927, 5.502, -5.905], [-0.005, 0.014, -5.907], [0.005, 5.553, -5.885], [-5.876, 6.904, -5.843], [-1.973, 6.911, -5.911], [-9.803, 6.94, -5.858], [-1.957, 1.407, -5.898], [-5.881, 8.317, -3.921], [-5.881, 2.772, -3.921], [1.96, 2.772, -3.921], [-1.96, 2.772, -3.921], [-7.841, 4.158, -3.921], [-3.921, 4.158, -3.921], [-7.841, 9.703, -3.921], [0.0, 4.158, -3.921], [-7.841, 5.545, -1.96], [-3.921, 5.545, -1.96], [0.0, 0.0, -1.96], [0.0, 5.545, -1.96], [-5.881, 6.931, -1.96], [-1.96, 6.931, -1.96], [-9.802, 6.931, -1.96], [-1.96, 1.386, -1.96], [-5.881, 8.317, 0.0], [-5.881, 2.772, 0.0], [1.96, 2.772, 0.0], [-1.96, 2.772, 0.0], [-7.841, 4.158, 0.0], [-3.921, 4.158, 0.0], [-7.841, 9.703, 0.0], [0.0, 4.158, 0.0], [-7.841, 5.545, 1.96], [-3.921, 5.545, 1.96], [0.0, 0.0, 1.96], [0.0, 5.545, 1.96], [-5.881, 6.931, 1.96], [-1.96, 6.931, 1.96], [-9.802, 6.931, 1.96], [-1.96, 1.386, 1.96], [-5.881, 8.317, 3.921], [-5.881, 2.772, 3.921], [1.96, 2.772, 3.921], [-1.96, 2.772, 3.921], [-7.841, 4.158, 3.921], [-3.921, 4.158, 3.921], [-7.841, 9.703, 3.921], [0.0, 4.158, 3.921], [-7.827, 5.564, 5.865], [-3.918, 5.523, 5.906], [0.011, -0.002, 5.859], [0.017, 5.541, 5.934], [-5.854, 6.938, 5.92], [-1.957, 6.908, 5.855], [-9.796, 6.93, 5.87], [-1.944, 1.396, 5.879], [-5.887, 2.793, 7.755], [-7.816, 9.658, 7.772], [-7.826, 4.177, 7.806], [1.978, 2.761, 7.829], [-1.923, 2.802, 7.824], [-3.929, 4.123, 7.874], [0.056, 4.183, 7.95], [-5.83, 8.33, 7.898], [-2.035, 6.752, 9.485], [-7.773, 5.681, 9.655], [-1.852, 1.366, 9.716], [-7.771, 11.039, 9.704], [-9.793, 6.961, 9.822], [-3.954, 5.471, 9.861], [-0.01, 5.522, 10.064], [-5.812, 7.075, 9.997], [-7.725, 9.494, 11.533], [1.707, 2.958, 11.712], [-6.946, 5.187, 11.795], [-0.77, 2.576, 11.697], [-1.655, 6.944, 11.776], [-3.218, 1.943, 11.793], [-3.258, 4.419, 12.06], [-0.571, 4.857, 12.354], [-6.257, 7.664, 12.475], [1.852, 5.456, 12.836], [0.294, 0.677, 12.936], [-8.879, 6.9, 12.96], [-5.645, 3.406, 12.965], [-4.01, 8.262, 12.974], [-2.672, 6.366, 13.882], [-5.1, 5.767, 13.858], [-6.048, 9.922, 13.827], [-8.481, 9.193, 14.013], [0.798, 2.988, 14.058], [-7.615, 5.014, 14.145], [-1.618, 2.419, 14.086], [-0.105, 7.178, 14.124], [-3.811, 3.929, 15.146], [1.067, 5.211, 15.218], [-4.83, 7.969, 15.177], [-9.686, 6.632, 15.213], [-0.478, 0.473, 15.493], [-1.456, 4.574, 15.549], [-7.321, 7.37, 15.541], [-6.342, 3.154, 15.567], [-0.866, 6.917, 16.425], [-5.778, 5.552, 16.319], [-6.716, 9.744, 16.281], [0.143, 2.786, 16.451], [-3.32, 6.239, 16.854], [-8.219, 4.865, 16.907], [-9.146, 9.031, 16.876], [-2.334, 2.089, 16.855], [-3.901, 3.884, 17.72], [-4.863, 8.051, 17.758], [-9.768, 6.688, 17.792], [1.023, 5.275, 17.798], [-1.322, 4.59, 18.13], [-6.219, 3.198, 18.141], [-7.188, 7.355, 18.119], [-0.34, 0.425, 18.117], [-2.68, 6.418, 19.262], [-7.581, 5.047, 19.276], [-8.56, 9.207, 19.265], [-1.698, 2.274, 19.248], [-5.128, 5.722, 19.245], [-6.121, 9.886, 19.244], [0.744, 2.975, 19.279], [-0.228, 7.123, 19.275], [-3.052, 4.109, 20.396], [-4.027, 8.264, 20.391], [-8.94, 6.906, 20.408], [1.84, 5.509, 20.417], [-0.493, 4.803, 20.804], [-5.379, 3.419, 20.778], [-6.364, 7.585, 20.737], [-11.282, 6.182, 20.746], [-2.013, 6.614, 21.667], [-6.914, 5.223, 21.656], [-7.929, 9.38, 21.681], [-1.06, 2.449, 21.65], [-4.472, 5.912, 22.128], [-9.379, 4.54, 22.078], [1.368, 3.154, 22.193], [-3.502, 1.75, 22.219], [-2.907, 4.121, 22.957], [-3.889, 8.289, 22.939], [-8.8, 6.907, 22.95], [1.984, 5.486, 22.978], [-0.566, 4.843, 23.482], [-5.461, 3.377, 23.458], [-6.437, 7.58, 23.355], [0.431, 0.698, 23.369]]}}], "notes_on_the_results": {"notes": ["in 2 of its 3 cells the two crystals have mixed, so the interface isn't abrupt: the barrier there is that of the mixed layer found, and not of the contact's own crystal and face, and the interface energy includes the heat of that reaction, as far as this thin cell and short search let it go", "the search could add or remove atoms at the chemical potentials given, as if from a reservoir, and the interface energy includes what that gained; had the two crystals been their only source, with pure elements left over, the same cells would give 0.45 J/m², or less if those elements reacted in turn"]}, "run_times": ["structure search with the learned potential PET-MAD, 3 runs (103 to 196 atoms): 572 to 865 s each on 16 vCPUs (AMD EPYC, Intel Xeon).", "r²SCAN relaxation in our DFT code, 3 runs (103 to 196 atoms): 80 to 514 s each on 16 vCPUs (AMD EPYC).", "r²SCAN single point in our DFT code (103 atoms): 286 s on 16 vCPUs (AMD EPYC).", "r²SCAN single point in our DFT code, 2 runs (163 to 196 atoms): 88 to 123 s each on 60 vCPUs (AMD EPYC)."]}